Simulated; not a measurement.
{"formula": "AuBrF6", "space_group": "P2_1", "property": "band gap under pressure", "method": {"name": "r²SCAN+rVV10, from cells of slightly less and more volume with the shape and atoms relaxed, at 0 K", "program": "dft", "known_error": "In our tests of r²SCAN on nine mostly stiff crystals without moments, the gap's dE/d ln V was on average 1.0 eV from the measured one and its dE/dP 7 meV per GPa, though a soft crystal's error per GPa can be many times that."}, "notes": ["Its molecules, chains or layers are only weakly bound to one another, so the modulus, and any slope per GPa, is rough.", "The slopes leave out spin–orbit coupling, which can change them.", "The remaining notes are on the crystal's structure and ground state.", "In our tests on compounds of Rh, Ir, Pd, Pt or Au with oxygen or a halogen, the gap in r²SCAN+rVV10 was typically 30 to 50% narrower than HSE06's, which may itself be too wide."], "values": {"gap_slope_with_pressure_meV_per_GPa": -63.5, "gap_slope_with_log_volume_eV": 1.08, "least_direct_gap_slope_with_log_volume_eV": 1.0, "hydrostatic_bulk_modulus_GPa": 17.1}, "structure": {"cell": {"a": 5.158, "b": 5.658, "c": 8.436, "beta": 99.61}, "sites": [["Au", "2a", 0.2521, 0, 0.4056], ["Br", "2a", 0.0317, 0.9854, 0.8312], ["F", "2a", 0.1743, 0.8181, 0.2033], ["F", "2a", 0.1994, 0.7143, 0.871], ["F", "2a", 0.2069, 0.7257, 0.5302], ["F", "2a", 0.3013, 0.2798, 0.2745], ["F", "2a", 0.3076, 0.1446, 0.9267], ["F", "2a", 0.3293, 0.1866, 0.596]], "relaxed_in": "r²SCAN+rVV10", "starting_structure": "a calculated one from the Materials Project"}, "ground_state": {"method": "r²SCAN+rVV10", "program": "dft", "energy_above_hull_meV_per_atom": 0, "band_gap_eV": 2.42, "band_gap_with_spin_orbit_eV": 2.38, "magnetic_order": "none"}, "notes_on_the_results": {"notes": ["With 2% less and more volume (steps of 0.02 in ln V), and the shape and atoms relaxed, the pressure changes by +0.37 and −0.31 GPa, which is a bulk modulus of 17.1 GPa. Each 1% of volume changes a by 0.42%, b by 0.31% and c by 0.31%, and the angles too.", "The r²SCAN+rVV10 gap changes by −22 meV when squeezed and by +21 meV when stretched, so dE/d ln V is 1.08 eV and dE/dP is −63.5 meV per GPa.", "The least direct gap changes by −21 meV when squeezed and by +20 meV when stretched, so its dE/d ln V is 1.00 eV and its dE/dP is −58.9 meV per GPa."]}, "run_times": {"this_property": ["r²SCAN+rVV10 relaxation in a fixed cell, 9 runs (16 atoms, 168 k-points): from 19 s (3 steps) to 50 s (7 steps) on 16 vCPUs (AMD EPYC), summing to 4.5 min.", "r²SCAN+rVV10 single point with band energies, 3 runs (16 atoms, 40 k-points, bands at 45 k-points): 9 to 17 s each on 16 vCPUs (AMD EPYC), summing to 36 s.", "Together these used 82 vCPU-minutes."]}}